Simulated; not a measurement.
{"formula": "Sr2SnO4", "space_group": "I4/mmm", "property": "point defect", "of": {"defect": "Sb on Sn's site"}, "method": {"name": "HSE06 supercell at one k-point, with the atoms held where r²SCAN left them after a search in PBEsol, and corrected for its size", "program": "VASP 6.6.1, with our DFT code for the band gap and the permittivities, and pydefect 0.10.1 for the correction", "known_error": "Twenty donors' levels were 0.13 eV from measured ones on average, but the eight deeper than 0.1 eV were 0.3 off and the worst 1.2."}, "notes": ["Charges from +1 to −1 were calculated, in a supercell of 63 atoms whose images lie 10.7 Å apart. There, at one mean-value k-point, away from Γ, VASP relaxed ten defect structures with PBEsol, and then, with r²SCAN, the best at each charge that the defect held. A relaxation stops, often at its first step in the second functional, once it is predicted to gain under 4 meV more in the first or 8 meV in the second, and that gain is counted. One that runs out of steps may have up to 50 meV left. The size correction (after Kumagai and Oba) uses a static permittivity of 12 to 28 by axis.", "VASP then ran HSE06 on three of the defect's structures and on the perfect cell, with the atoms held. Those are the states that were stable in r²SCAN or might become so, and the hybrid hasn't tested any other charge. The valence-band top is the perfect cell's highest level, moved by r²SCAN's step from its k-point to the true top, and the gap of 4.5 eV is HSE06's by our DFT code. These values leave out spin–orbit coupling, which hardly changes the ground state's gap.", "Only the nearest neighbours are listed, so longer bonds may be left out.", "The remaining notes are on the crystal's structure and ground state.", "The gap in r²SCAN is typically 20 to 30% too narrow, by our tests."], "caution": "Some of these results are doubtful; see the notes after them.", "values": {"host_band_gap_eV": 4.51, "stable_charges": null, "transition_levels": [{"charges": "+1/-1", "above_valence_band_eV": null, "below_conduction_band_eV": null}]}, "structure": {"cell": {"a": 4.057, "c": 12.622}, "sites": [["Sr", "4e", 0, 0, 0.3537], ["Sn", "2a", 0, 0, 0], ["O", "4c", 0, 0.5, 0], ["O", "4e", 0, 0, 0.1633]], "relaxed_in": "r²SCAN", "starting_structure": "a calculated one from the Materials Project"}, "ground_state": {"method": "r²SCAN", "program": "our DFT code", "energy_above_hull_meV_per_atom": 6, "magnetic_order": "none"}, "notes_on_the_results": {"notes": ["As the Fermi level rises through the gap, the defect's charge seems to go from +1 to −1. (+1/−1) isn't settled: at a charge of 0, the study in r²SCAN, with self-interaction taken out, traps its electron, and the hybrid binds it less than that study does, and by under 0.6 eV if at all, on a structure from that study. Whatever that state's energy, the charges +1 and −1 cross 4.09 eV above the valence-band top and 0.42 eV below the conduction-band bottom, so the donor level is at least that deep. The charge of −1 may not be stable at all, since the state at a charge of 0 may lie lower.", "Counting from the valence-band top, the study from r²SCAN's energies, in the same gap, has (+1/0) at 3.93 eV; (0/−1) unsettled at 4.32 eV. That study's energy at a charge of 0 isn't plain r²SCAN's, whose self-interaction tends to spread a carrier. The trapped electron's energy is taken from its orbital, as calculated in the same structure without that carrier. Not all of that study's levels are settled.", "At a charge of +1, it has 6 O at 1.98 Å, where Sn had 6 O at 2.03 to 2.06 Å. At a charge of −1, it has 5 O at 1.99 to 2.25 Å, where Sn had 6 O at 2.03 to 2.06 Å (of which 1 O is now 2.67 Å away), and lies 0.4 Å off the site, and one O atom has moved 1.3 Å off its site.", "With self-interaction taken out, the study in r²SCAN traps an electron 0.58 eV from the conduction-band bottom, at a charge of 0. Methods can differ by half an eV or more on such a carrier, even on one structure.", "These further numbers aren't settled. A state at a charge of 0 isn't counted, since a carrier is bound less than in r²SCAN with its self-interaction taken out. If it is counted, then by HSE06's own states, at +1, 0 and −1, (+1/0) lies 0.03 eV inside the conduction band.", "HSE06 often makes so wide a gap too narrow, by a few tenths of an eV or, in the widest, by over 2 eV, so levels may lie further from one edge or both than is given, and one just inside the true gap may be missed.", "The remaining notes are on the crystal's structure and ground state.", "The crystal lies 6 meV per atom above another structure of this formula, one from the Materials Project in space group P4_2/ncm."]}, "run_times": {"this_property": ["Our DFT code, r²SCAN single point (7 atoms, 100 k-points): 3 s on 4 vCPUs (AMD EPYC).", "Our DFT code, HSE06 single point with band energies (7 atoms, 75 k-points, bands at 2 k-points): 16 s on 16 vCPUs (AMD EPYC).", "Our DFT code, r²SCAN single point with band energies (7 atoms, 243 k-points, bands at 4 k-points): 4 s on 4 vCPUs (AMD EPYC).", "Our DFT code, r²SCAN DFPT Γ-point phonons, permittivity and Born charges with their ground state (7 atoms, 100 k-points, further k-points of its own for the field's response): 16 s on 4 vCPUs (AMD EPYC).", "pydefect, finite-size charge corrections, 16 runs: 2 to 3 s each on 4 vCPUs (AMD EPYC), summing to 40 s.", "Its runs, timed or not, include those on the perfect crystal, and the semilocal search for the defect's structures."]}}